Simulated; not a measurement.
{"material": "Pt(001) on B₂O₃(01−11) (trigonal boria structure)", "family": "metal films on oxides and halides", "design": {"metal": "Pt(001)", "substrate": "B2O3(01-11)"}, "interface": "Pt(001) on B₂O₃(01−11) (trigonal boria structure)", "metal_structure": "fcc", "model": "A clean film on a clean face, at 0 K. It is strained to a common cell with at least six of its atoms to a layer, and never to a smaller one or a multiple of that, even where the two lattices match, so it usually meets the face at many different sites. The work of adhesion is the work to part them, or twice the metal's surface energy if that is less. The contact angle follows from it by the Young–Dupré equation.", "method": "r²SCAN+rVV10 with PAW at 450 eV, in the DFT code. The learned potential PET-MAD searched for the face's reconstruction and the film's placing, and DFT relaxed the lowest that it found, with the ceramic's lower half held and the film's outer layers rigid. There is no dipole correction. Each material's crystal and surface energy, and an insulator's band edges, were calculated once beforehand, and aren't among this design's timed runs.", "check_against_measurements": {"summary": "The work of adhesion was compared with published wetting, mostly read at second hand (Harding 1970, Ogino 1973, Li 1992, Gladkikh 2015, and others). Nearly all is of liquid drops, whose works were divided by 0.78, the median ratio of the liquids' measured tensions to the calculated surface energies. On 46 pairs, changes were 0.73 J/m² off, against 0.84 for predicting none, but changes of substrate alone were no better than predicting none, and Fe, Co and Ni on silica came out about 1 J/m² too low. So the least change is supported only for a change of metal. A single contact angle, fitted to all pairs, does better, at 0.60. Pairs that reacted in the laboratory were left out, though some are allowed here, such as Ti on MgO. The angle was not scored, and the height and the barrier are unchecked. Three pairs that were found later, on Y₂O₃ and BaTiO₃, were missed by 0.4 to 0.6 J/m², and leave those figures nearly as they are. Only 16 of the listed crystals were compared, so the rest are unchecked, as are films of Sb, Bi and compounds.", "properties": {"work of adhesion": {"bar": "missed, with an error in a change of 0.73 J/m² where at most 0.45 was allowed, and 73% of signs right where 80% were needed", "least_change_taken_as_resolved": "0.8 J/m²"}}, "failed": {"a work of adhesion's change between two substrates": "an error in a change of 0.68 J/m², against a bar of 0.45 and 0.60 for predicting no change"}}, "caution": "Some of these results are doubtful; see the notes after them.", "work_of_adhesion_J_per_m2": 0.43, "work_to_part_J_per_m2": 0.43, "work_to_part_before_sides_relax_J_per_m2": 0.46, "work_to_part_by_PET_MAD_J_per_m2": 0.11, "given_back_as_sides_relax_J_per_m2": {"film": 0.01, "ceramic": 0.02}, "contact_angle_degrees": 146, "metal_surface_energy_J_per_m2": 2.5, "ceramic_surface_energy_mean_of_both_faces_J_per_m2": 0.57, "first_layer_above_highest_ceramic_atom_angstrom": 2.56, "first_layer_to_nearest_ceramic_atom": {"Pt–O": {"least_angstrom": 2.34, "mean_angstrom": 3.24, "film_atoms": 16, "film_atoms_near_the_least": 1, "near_means_within_angstrom": 0.35}, "Pt–B": {"least_angstrom": 2.95, "mean_angstrom": 3.57, "film_atoms": 16, "film_atoms_near_the_least": 3, "near_means_within_angstrom": 0.35}}, "in_the_top_angstrom_of_a_cell_of_the_bare_face": "4 O and 3 B", "area_angstrom2": 117.2, "film_principal_strains": [0.0196, -0.0678], "angle_as_laid_between_film_shortest_in_plane_bond_and_face_shortest_repeat_degrees": 39.9, "k_mesh": [3, 3, 1], "electron_barrier_with_HSE06_edges_eV": 4.05, "ceramic_HSE06_gap_on_its_mesh_eV": 8.53, "barrier_range_over_the_middle_atoms_eV": 0.42, "barrier_definition": "The bulk's HSE06 conduction edge, lined up on the electrostatic potential at the slab's middle atoms, less the slab's r²SCAN+rVV10 Fermi level. The range is the span of those atoms' line-ups. That span is between single sites of a thin, relaxed slab, and isn't the mean's error. In 173 test designs the innermost atoms alone moved the mean by at most about 0.25 eV.", "bulk_HSE06_and_r2SCAN_edges_seconds_on_16_CPUs": 144, "crystals": ["B₂O₃ is indexed in P3121, with a = 4.324 Å, c = 8.221 Å, as DFT relaxed it. It started from the Crystallography Open Database's entry 1510796, which PET-MAD relaxed first."], "structure_relaxed_by_PET_MAD": {"cell_angstrom": [[-6.486, 9.034, 0.0], [-6.486, -9.034, 0.0], [0.0, 0.0, 29.06]], "elements": ["O", "O", "O", "B", "B", "B", "O", "O", "O", "O", "O", "O", "B", "B", "B", "O", "O", "O", "B", "B", "B", "O", "O", "O", "B", "B", "B", "O", "O", "O", "B", "B", "B", "O", "O", "O", "O", "O", "O", "B", "B", "B", "O", "O", "O", "O", "O", "O", "B", "B", "B", "O", "O", "O", "O", "O", "O", "B", "B", "B", "O", "O", "O", "B", "B", "B", "O", "O", "O", "B", "B", "B", "O", "O", "O", "B", "B", "B", "O", "O", "O", "O", "O", "O", "B", "B", "B", "O", "O", "O", "O", "O", "O", "B", "B", "B", "O", "O", "O", "O", "O", "O", "B", "B", "B", "O", "O", "O", "B", "B", "B", "O", "O", "O", "B", "B", "B", "O", "O", "O", "B", "B", "B", "O", "O", "O", "O", "O", "O", "B", "B", "B", "O", "O", "O", "Pt", "Pt", "Pt", "Pt", "Pt", "Pt", "Pt", "Pt", "Pt", "Pt", "Pt", "Pt", "Pt", "Pt", "Pt", "Pt", "Pt", "Pt", "Pt", "Pt", "Pt", "Pt", "Pt", "Pt", "Pt", "Pt", "Pt", "Pt", "Pt", "Pt", "Pt", "Pt", "Pt", "Pt", "Pt", "Pt", "Pt", "Pt", "Pt", "Pt", "Pt", "Pt", "Pt", "Pt", "Pt", "Pt", "Pt", "Pt", "Pt", "Pt", "Pt", "Pt", "Pt", "Pt", "Pt", "Pt", "Pt", "Pt", "Pt", "Pt", "Pt", "Pt", "Pt", "Pt"], "positions_angstrom": [[-6.876, 1.654, 5.5], [-2.552, 1.654, 5.5], [-11.2, 1.654, 5.5], [-6.295, 0.506, 5.929], [-1.971, 0.506, 5.929], [-10.619, 0.506, 5.929], [-2.619, -0.705, 5.776], [-11.267, -0.705, 5.776], [-6.943, -0.705, 5.776], [-8.33, 3.383, 6.043], [-4.006, 3.383, 6.043], [-6.168, -5.652, 6.043], [-7.436, 2.461, 6.46], [-3.112, 2.461, 6.46], [-5.274, -6.573, 6.46], [-5.858, 4.724, 6.381], [-8.02, -4.31, 6.381], [-3.696, -4.31, 6.381], [-8.817, 4.572, 6.436], [-4.493, 4.572, 6.436], [-6.655, -4.462, 6.436], [-5.186, 0.568, 6.755], [-0.862, 0.568, 6.755], [-9.51, 0.568, 6.755], [-6.646, 5.764, 6.763], [-8.808, -3.27, 6.763], [-4.484, -3.27, 6.763], [-8.018, 5.652, 6.752], [-10.18, -3.382, 6.752], [-5.857, -3.382, 6.752], [-2.884, -1.299, 6.985], [-11.532, -1.299, 6.985], [-7.208, -1.299, 6.985], [-6.144, 6.954, 7.182], [-8.306, -2.08, 7.182], [-3.982, -2.08, 7.182], [-7.13, 2.213, 7.79], [-2.806, 2.213, 7.79], [-4.968, -6.821, 7.79], [-5.494, 0.044, 7.98], [-1.17, 0.044, 7.98], [-9.818, 0.044, 7.98], [-2.213, -0.85, 8.108], [-10.861, -0.85, 8.108], [-6.537, -0.85, 8.108], [-8.79, 3.432, 8.932], [-4.467, 3.432, 8.932], [-6.629, -5.603, 8.932], [-7.719, 2.578, 8.971], [-3.395, 2.578, 8.971], [-5.557, -6.456, 8.971], [-4.79, 0.453, 9.068], [-0.466, 0.453, 9.068], [-9.113, 0.453, 9.068], [-6.159, 4.891, 9.532], [-8.321, -4.143, 9.532], [-3.997, -4.143, 9.532], [-9.447, 4.095, 9.93], [-5.123, 4.095, 9.93], [-7.285, -4.939, 9.93], [-8.012, 6.233, 9.938], [-10.174, -2.801, 9.938], [-5.85, -2.801, 9.938], [-6.65, 6.078, 9.995], [-8.811, -2.956, 9.995], [-4.488, -2.956, 9.995], [-7.139, 2.162, 10.154], [-2.815, 2.162, 10.154], [-4.977, -6.872, 10.154], [-2.324, -1.736, 10.261], [-10.971, -1.734, 10.256], [-6.648, -1.736, 10.262], [-3.688, -1.892, 10.329], [-5.849, 7.146, 10.319], [-8.011, -1.891, 10.328], [-5.09, 0.195, 10.387], [-0.765, 0.195, 10.387], [-9.411, 0.195, 10.388], [-1.82, -0.576, 10.789], [-10.463, -0.578, 10.79], [-6.141, -0.578, 10.791], [-9.116, 3.883, 11.246], [-4.783, 3.885, 11.242], [-6.953, -5.15, 11.244], [-7.696, 1.724, 11.335], [-3.369, 1.716, 11.332], [-5.532, -7.316, 11.332], [-8.746, 0.852, 11.389], [-4.429, 0.856, 11.385], [-6.587, -8.183, 11.386], [-6.498, 5.223, 12.216], [-8.671, -3.825, 12.242], [-4.356, -3.838, 12.249], [-5.469, 4.313, 12.322], [-7.641, -4.741, 12.333], [-9.806, 4.289, 12.337], [-7.114, 2.096, 12.536], [-2.774, 2.076, 12.521], [-11.426, 2.086, 12.52], [-8.282, 6.421, 13.165], [-10.438, -2.626, 13.228], [-6.121, -2.638, 13.228], [-7.175, 5.655, 13.337], [-9.34, -3.415, 13.376], [-5.016, -3.415, 13.385], [-3.674, -1.345, 13.668], [-5.83, 7.693, 13.681], [-7.995, -1.341, 13.678], [-2.301, -1.445, 13.636], [-10.941, -1.446, 13.664], [-6.62, -1.457, 13.668], [-9.478, 3.744, 13.554], [-5.152, 3.776, 13.546], [-7.321, -5.293, 13.548], [-6.637, 8.776, 13.96], [-8.789, -0.261, 13.974], [-4.474, -0.265, 13.963], [-1.514, -0.408, 14.026], [-10.153, -0.392, 14.024], [-5.836, -0.413, 14.042], [-7.406, 1.855, 13.856], [-3.075, 1.832, 13.843], [-5.245, -7.188, 13.841], [-8.287, 0.948, 14.336], [-3.995, 0.949, 14.286], [-6.156, -8.081, 14.286], [-6.91, 5.04, 14.544], [-9.081, -4.057, 14.568], [-4.734, -4.035, 14.585], [-6.231, 3.85, 14.39], [-8.408, -5.252, 14.394], [-4.079, -5.241, 14.404], [-6.81, 2.678, 14.816], [-2.489, 2.618, 14.819], [-4.665, -6.398, 14.817], [-10.951, 1.086, 17.513], [-13.068, 3.033, 17.561], [-15.189, 4.957, 17.522], [-16.327, 7.516, 17.217], [-9.337, 3.383, 17.531], [-11.441, 5.307, 17.535], [-13.572, 7.188, 17.507], [-14.709, 9.728, 17.24], [-7.72, 5.647, 17.496], [-9.793, 7.551, 17.552], [-11.92, 9.393, 17.52], [-13.099, 11.957, 17.218], [-12.563, -1.172, 17.487], [-14.641, 0.749, 17.56], [-10.318, 11.696, 17.505], [-11.452, 14.307, 17.238], [-10.864, -0.671, 19.582], [-12.843, 1.067, 19.528], [-14.891, 2.787, 19.508], [-16.882, 4.516, 19.589], [-9.236, 1.594, 19.586], [-11.229, 3.324, 19.516], [-13.27, 5.049, 19.506], [-15.262, 6.788, 19.596], [-7.601, 3.854, 19.563], [-9.606, 5.574, 19.515], [-11.65, 7.303, 19.511], [-13.632, 9.052, 19.59], [-5.997, 6.1, 19.583], [-7.976, 7.838, 19.522], [-10.023, 9.563, 19.514], [-12.008, 11.306, 19.557], [-11.031, 1.386, 21.597], [-13.058, 3.08, 21.597], [-15.085, 4.774, 21.597], [-17.112, 6.468, 21.597], [-9.41, 3.645, 21.597], [-11.437, 5.339, 21.597], [-13.464, 7.033, 21.597], [-15.49, 8.727, 21.597], [-7.788, 5.903, 21.597], [-9.815, 7.597, 21.597], [-11.842, 9.291, 21.597], [-13.869, 10.985, 21.597], [-12.653, -0.872, 21.597], [-14.68, 0.822, 21.597], [-10.221, 11.55, 21.597], [-12.248, 13.244, 21.597], [-10.829, -0.59, 23.56], [-12.856, 1.104, 23.56], [-14.882, 2.798, 23.56], [-16.909, 4.492, 23.56], [-9.207, 1.669, 23.56], [-11.234, 3.362, 23.56], [-13.261, 5.056, 23.56], [-15.288, 6.75, 23.56], [-7.586, 3.927, 23.56], [-9.613, 5.621, 23.56], [-11.639, 7.315, 23.56], [-13.666, 9.009, 23.56], [-5.964, 6.186, 23.56], [-7.991, 7.88, 23.56], [-10.018, 9.574, 23.56], [-12.045, 11.267, 23.56]]}, "structure_relaxed_by_DFT": {"cell_angstrom": [[-6.486, 9.034, 0.0], [-6.486, -9.034, 0.0], [0.0, 0.0, 29.06]], "elements": ["O", "O", "O", "B", "B", "B", "O", "O", "O", "O", "O", "O", "B", "B", "B", "O", "O", "O", "B", "B", "B", "O", "O", "O", "B", "B", "B", "O", "O", "O", "B", "B", "B", "O", "O", "O", "O", "O", "O", "B", "B", "B", "O", "O", "O", "O", "O", "O", "B", "B", "B", "O", "O", "O", "O", "O", "O", "B", "B", "B", "O", "O", "O", "B", "B", "B", "O", "O", "O", "B", "B", "B", "O", "O", "O", "B", "B", "B", "O", "O", "O", "O", "O", "O", "B", "B", "B", "O", "O", "O", "O", "O", "O", "B", "B", "B", "O", "O", "O", "O", "O", "O", "B", "B", "B", "O", "O", "O", "B", "B", "B", "O", "O", "O", "B", "B", "B", "O", "O", "O", "B", "B", "B", "O", "O", "O", "O", "O", "O", "B", "B", "B", "O", "O", "O", "Pt", "Pt", "Pt", "Pt", "Pt", "Pt", "Pt", "Pt", "Pt", "Pt", "Pt", "Pt", "Pt", "Pt", "Pt", "Pt", "Pt", "Pt", "Pt", "Pt", "Pt", "Pt", "Pt", "Pt", "Pt", "Pt", "Pt", "Pt", "Pt", "Pt", "Pt", "Pt", "Pt", "Pt", "Pt", "Pt", "Pt", "Pt", "Pt", "Pt", "Pt", "Pt", "Pt", "Pt", "Pt", "Pt", "Pt", "Pt", "Pt", "Pt", "Pt", "Pt", "Pt", "Pt", "Pt", "Pt", "Pt", "Pt", "Pt", "Pt", "Pt", "Pt", "Pt", "Pt"], "positions_angstrom": [[-6.876, 1.654, 5.5], [-2.552, 1.654, 5.5], [-11.2, 1.654, 5.5], [-6.295, 0.506, 5.929], [-1.971, 0.506, 5.929], [-10.619, 0.506, 5.929], [-2.619, -0.705, 5.776], [-11.267, -0.705, 5.776], [-6.943, -0.705, 5.776], [-8.33, 3.383, 6.043], [-4.006, 3.383, 6.043], [-6.168, -5.652, 6.043], [-7.436, 2.461, 6.46], [-3.112, 2.461, 6.46], [-5.274, -6.573, 6.46], [-5.858, 4.724, 6.381], [-8.02, -4.31, 6.381], [-3.696, -4.31, 6.381], [-8.817, 4.572, 6.436], [-4.493, 4.572, 6.436], [-6.655, -4.462, 6.436], [-5.186, 0.568, 6.755], [-0.862, 0.568, 6.755], [-9.51, 0.568, 6.755], [-6.646, 5.764, 6.763], [-8.808, -3.27, 6.763], [-4.484, -3.27, 6.763], [-8.018, 5.652, 6.752], [-10.18, -3.382, 6.752], [-5.857, -3.382, 6.752], [-2.884, -1.299, 6.985], [-11.532, -1.299, 6.985], [-7.208, -1.299, 6.985], [-6.144, 6.954, 7.182], [-8.306, -2.08, 7.182], [-3.982, -2.08, 7.182], [-7.13, 2.213, 7.79], [-2.806, 2.213, 7.79], [-4.968, -6.821, 7.79], [-5.494, 0.044, 7.98], [-1.17, 0.044, 7.98], [-9.818, 0.044, 7.98], [-2.213, -0.85, 8.108], [-10.861, -0.85, 8.108], [-6.537, -0.85, 8.108], [-8.79, 3.432, 8.932], [-4.467, 3.432, 8.932], [-6.629, -5.603, 8.932], [-7.719, 2.578, 8.971], [-3.395, 2.578, 8.971], [-5.557, -6.456, 8.971], [-4.79, 0.453, 9.068], [-0.466, 0.453, 9.068], [-9.113, 0.453, 9.068], [-6.159, 4.891, 9.532], [-8.321, -4.143, 9.532], [-3.997, -4.143, 9.532], [-9.447, 4.095, 9.93], [-5.123, 4.095, 9.93], [-7.285, -4.939, 9.93], [-8.012, 6.233, 9.938], [-10.174, -2.801, 9.938], [-5.85, -2.801, 9.938], [-6.65, 6.078, 9.995], [-8.811, -2.956, 9.995], [-4.488, -2.956, 9.995], [-7.139, 2.162, 10.154], [-2.815, 2.162, 10.154], [-4.977, -6.872, 10.154], [-2.323, -1.738, 10.279], [-10.971, -1.734, 10.268], [-6.648, -1.736, 10.272], [-3.689, -1.89, 10.329], [-5.851, 7.152, 10.309], [-8.013, -1.885, 10.317], [-5.091, 0.202, 10.394], [-0.768, 0.202, 10.393], [-9.413, 0.201, 10.394], [-1.822, -0.571, 10.788], [-10.465, -0.573, 10.789], [-6.144, -0.574, 10.79], [-9.116, 3.877, 11.244], [-4.773, 3.882, 11.237], [-6.943, -5.157, 11.238], [-7.698, 1.74, 11.341], [-3.369, 1.73, 11.338], [-5.535, -7.3, 11.338], [-8.749, 0.863, 11.391], [-4.431, 0.866, 11.386], [-6.592, -8.17, 11.386], [-6.49, 5.233, 12.178], [-8.656, -3.819, 12.212], [-4.356, -3.843, 12.246], [-5.458, 4.33, 12.318], [-7.626, -4.731, 12.334], [-9.8, 4.291, 12.347], [-7.116, 2.123, 12.531], [-2.772, 2.104, 12.513], [-11.424, 2.11, 12.512], [-8.284, 6.452, 13.09], [-10.429, -2.598, 13.164], [-6.118, -2.627, 13.223], [-7.184, 5.68, 13.288], [-9.333, -3.386, 13.34], [-5.01, -3.401, 13.387], [-3.677, -1.329, 13.644], [-5.829, 7.716, 13.623], [-7.995, -1.315, 13.628], [-2.305, -1.432, 13.614], [-10.942, -1.421, 13.609], [-6.62, -1.44, 13.645], [-9.46, 3.764, 13.567], [-5.144, 3.814, 13.548], [-7.307, -5.265, 13.555], [-6.636, 8.79, 13.952], [-8.789, -0.238, 13.945], [-4.474, -0.245, 13.953], [-1.514, -0.405, 14.026], [-10.154, -0.364, 13.971], [-5.839, -0.387, 14.005], [-7.409, 1.883, 13.856], [-3.079, 1.862, 13.84], [-5.25, -7.166, 13.838], [-8.285, 0.969, 14.326], [-3.994, 0.969, 14.269], [-6.162, -8.062, 14.266], [-6.937, 5.073, 14.492], [-9.077, -4.012, 14.529], [-4.718, -4.006, 14.584], [-6.228, 3.898, 14.389], [-8.399, -5.21, 14.4], [-4.056, -5.214, 14.432], [-6.816, 2.717, 14.801], [-2.509, 2.663, 14.8], [-4.673, -6.374, 14.799], [-10.956, 1.106, 17.437], [-13.09, 3.034, 17.464], [-15.179, 4.916, 17.446], [-16.327, 7.487, 17.131], [-9.358, 3.409, 17.451], [-11.451, 5.3, 17.446], [-13.569, 7.148, 17.41], [-14.71, 9.707, 17.145], [-7.736, 5.661, 17.435], [-9.81, 7.545, 17.454], [-11.917, 9.362, 17.441], [-13.123, 11.938, 17.131], [-12.568, -1.161, 17.397], [-14.639, 0.735, 17.464], [-10.346, 11.684, 17.439], [-11.463, 14.286, 17.133], [-10.869, -0.68, 19.494], [-12.856, 1.053, 19.44], [-14.9, 2.772, 19.425], [-16.896, 4.506, 19.505], [-9.241, 1.587, 19.494], [-11.245, 3.313, 19.429], [-13.275, 5.04, 19.434], [-15.274, 6.771, 19.504], [-7.606, 3.85, 19.48], [-9.621, 5.568, 19.432], [-11.653, 7.291, 19.431], [-13.656, 9.021, 19.492], [-5.998, 6.098, 19.492], [-7.99, 7.825, 19.436], [-10.023, 9.553, 19.425], [-12.037, 11.278, 19.479], [-11.044, 1.368, 21.481], [-13.071, 3.062, 21.481], [-15.098, 4.756, 21.481], [-17.124, 6.45, 21.481], [-9.423, 3.627, 21.481], [-11.449, 5.32, 21.481], [-13.476, 7.014, 21.481], [-15.503, 8.708, 21.481], [-7.801, 5.885, 21.481], [-9.828, 7.579, 21.481], [-11.855, 9.273, 21.481], [-13.882, 10.967, 21.481], [-12.666, -0.89, 21.481], [-14.692, 0.804, 21.481], [-10.233, 11.531, 21.481], [-12.26, 13.225, 21.481], [-10.841, -0.608, 23.444], [-12.868, 1.086, 23.444], [-14.895, 2.78, 23.444], [-16.922, 4.474, 23.444], [-9.22, 1.65, 23.444], [-11.247, 3.344, 23.444], [-13.274, 5.038, 23.444], [-15.3, 6.732, 23.444], [-7.598, 3.909, 23.444], [-9.625, 5.603, 23.444], [-11.652, 7.297, 23.444], [-13.679, 8.99, 23.444], [-5.977, 6.167, 23.444], [-8.004, 7.861, 23.444], [-10.031, 9.555, 23.444], [-12.058, 11.249, 23.444]]}, "notes_on_the_results": {"warnings": ["The first layer's atoms have moved sideways against one another by 0.6 Å in rms, so that layer has turned or rearranged under the rest of the film, and the results are for that structure. In PET-MAD this placing takes 0.11 J/m² to part, against a median of 0.10 for all 16."]}, "run_times": ["search of a film's placings with PET-MAD (199 atoms): 336 s on 16 vCPUs (AMD EPYC).", "r²SCAN+rVV10 relaxation of a slab, 5 runs (64 to 199 atoms): 91 to 741 s each on 16 vCPUs (AMD EPYC, Intel Xeon).", "r²SCAN+rVV10 levels of a slab (199 atoms): 148 s on 16 vCPUs (AMD EPYC)."]}